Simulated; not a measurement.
{"formula": "BiTaO4", "space_group": "I4_1/a", "property": "infrared spectrum", "method": {"name": "r²SCAN, from the harmonic vibrations at Γ and the Born charges", "program": "dft", "known_error": "In our tests of r²SCAN on 200 measured infrared and Raman lines of 41 crystals, half of the frequencies were within 1.6% and nine in ten within 7%, soft ones worst, but no intensity was compared with a measurement."}, "notes": ["By symmetry, the optical modes are 3Ag + 5Bg + 5Eg, seen in Raman spectra alone; 4Au + 4Eu, seen in infrared spectra alone; and 3Bu, seen in neither.", "Only a few kinds of bond are examined in naming a mode's motion, so it may also stretch others.", "The lines are at their harmonic, transverse frequencies. Stability away from Γ wasn't calculated. Intensities are areas, averaged over directions and for a mole of the formula as it's written. A relative one has the largest as 100, and is null where symmetry forbids the line. Brackets give the direction of the field that is absorbed. Only the main shares of the kinetic energy are given.", "The values leave out spin–orbit coupling.", "The remaining notes are on the crystal's structure and ground state.", "With spin–orbit coupling a gap in r²SCAN is usually too narrow, so it needn't be nearer the real one than the gap without."], "caution": "The crystal's structure or ground state is in some doubt; see the notes after the results.", "structure": {"origin_choice": 2, "cell": {"a": 5.324, "c": 11.322}, "sites": [["Bi", "4a", 0, 0.25, 0.125], ["Ta", "4b", 0, 0.25, 0.625], ["O", "16f", 0.1718, 0.0073, 0.7137]], "relaxed_in": "r²SCAN", "starting_structure": "a calculated one from the Alexandria database"}, "values": {"infrared_active_lines": 8, "strongest_line_cm-1": 608, "its_intensity_km_per_mol": 3581, "total_intensity_km_per_mol": 7705, "highest_polar_longitudinal_frequency_cm-1": 786, "lines": [{"frequency_cm-1": 60, "symmetry": "Bg", "relative_intensity": null, "raman_active": true, "kinetic_energy": "Ta 73%", "motion": "shifts TaO₄ groups"}, {"frequency_cm-1": 63, "symmetry": "Au (∥ c)", "relative_intensity": 5, "raman_active": false, "kinetic_energy": "Bi 51%, Ta 40%"}, {"frequency_cm-1": 75, "symmetry": "Eg", "relative_intensity": null, "raman_active": true, "kinetic_energy": "Bi 80%, Ta 15%"}, {"frequency_cm-1": 87, "symmetry": "Eu (⊥ c)", "relative_intensity": 1, "raman_active": false, "kinetic_energy": "O 60%, Ta 25%"}, {"frequency_cm-1": 116, "symmetry": "Bg", "relative_intensity": null, "raman_active": true, "kinetic_energy": "Bi 87%"}, {"frequency_cm-1": 126, "symmetry": "Eg", "relative_intensity": null, "raman_active": true, "kinetic_energy": "Ta 62%, O 19%, Bi 18%", "motion": "shifts TaO₄ groups"}, {"frequency_cm-1": 128, "symmetry": "Eu (⊥ c)", "relative_intensity": 28, "raman_active": false, "kinetic_energy": "O 51%, Bi 38%"}, {"frequency_cm-1": 173, "symmetry": "Au (∥ c)", "relative_intensity": 15, "raman_active": false, "kinetic_energy": "O 92%", "motion": "bends TaO₄ groups"}, {"frequency_cm-1": 222, "symmetry": "Ag", "relative_intensity": null, "raman_active": true, "kinetic_energy": "O 100%", "motion": "turns TaO₄ groups"}, {"frequency_cm-1": 239, "symmetry": "Bu", "relative_intensity": null, "raman_active": false, "kinetic_energy": "O 100%", "motion": "turns TaO₄ groups"}, {"frequency_cm-1": 269, "symmetry": "Eg", "relative_intensity": null, "raman_active": true, "kinetic_energy": "O 88%", "motion": "turns TaO₄ groups"}, {"frequency_cm-1": 281, "symmetry": "Eu (⊥ c)", "relative_intensity": 26, "raman_active": false, "kinetic_energy": "O 88%", "motion": "stretches Bi–O"}, {"frequency_cm-1": 316, "symmetry": "Ag", "relative_intensity": null, "raman_active": true, "kinetic_energy": "O 100%", "motion": "bends TaO₄ groups"}, {"frequency_cm-1": 318, "symmetry": "Bg", "relative_intensity": null, "raman_active": true, "kinetic_energy": "O 96%", "motion": "bends TaO₄ groups"}, {"frequency_cm-1": 381, "symmetry": "Eg", "relative_intensity": null, "raman_active": true, "kinetic_energy": "O 99%", "motion": "bends TaO₄ groups"}, {"frequency_cm-1": 384, "symmetry": "Au (∥ c)", "relative_intensity": 13, "raman_active": false, "kinetic_energy": "O 93%", "motion": "bends TaO₄ groups"}, {"frequency_cm-1": 405, "symmetry": "Bg", "relative_intensity": null, "raman_active": true, "kinetic_energy": "O 99%", "motion": "bends TaO₄ groups"}, {"frequency_cm-1": 488, "symmetry": "Bu", "relative_intensity": null, "raman_active": false, "kinetic_energy": "O 100%", "motion": "bends TaO₄ groups"}, {"frequency_cm-1": 608, "symmetry": "Eu (⊥ c)", "relative_intensity": 100, "raman_active": false, "kinetic_energy": "O 87%", "motion": "stretches Ta–O antisymmetrically"}, {"frequency_cm-1": 632, "symmetry": "Bg", "relative_intensity": null, "raman_active": true, "kinetic_energy": "O 85%", "motion": "stretches Ta–O antisymmetrically"}, {"frequency_cm-1": 639, "symmetry": "Au (∥ c)", "relative_intensity": 28, "raman_active": false, "kinetic_energy": "O 92%", "motion": "stretches Ta–O antisymmetrically"}, {"frequency_cm-1": 645, "symmetry": "Eg", "relative_intensity": null, "raman_active": true, "kinetic_energy": "O 90%", "motion": "stretches Ta–O antisymmetrically"}, {"frequency_cm-1": 805, "symmetry": "Ag", "relative_intensity": null, "raman_active": true, "kinetic_energy": "O 100%", "motion": "stretches Ta–O symmetrically"}, {"frequency_cm-1": 808, "symmetry": "Bu", "relative_intensity": null, "raman_active": false, "kinetic_energy": "O 100%", "motion": "stretches Ta–O symmetrically"}]}, "ground_state": {"method": "r²SCAN", "program": "dft", "energy_above_hull_meV_per_atom": 66, "magnetic_order": "none"}, "notes_on_the_results": {"notes": ["The Born charges, as means over directions and each element's atoms, are 5.45 for Bi, 5.62 for Ta and −2.77 for O. A line's dipole needn't follow from the mean Born charges, since their principal values run from −4.45 to −1.39 for O.", "The remaining notes are on the crystal's structure and ground state.", "The crystal lies 66 meV per atom above another structure of this formula, a measured one (COD 1532721) in space group Pnna.", "Without spin–orbit coupling, a wide gap in r²SCAN of an oxide of Bi is typically within about 10% of the measured edge of absorption."]}, "run_times": {"this_property": ["r²SCAN DFPT Γ-point phonons, permittivity and Born charges with their ground state (12 atoms, 75 k-points, further k-points of its own for the field's response): 36 s on 16 vCPUs (Intel Xeon)."]}}